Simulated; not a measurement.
{"fragment": "Ru(CO)5", "formula": "RuC5O5", "covered_by": "C2H5*, 8 in the cell, or 5.0 a nm²", "face": "RuAl(100)", "about": "Part of a network of reactions for the thermal atomic layer deposition of RuAl on itself. The slab was cut from the crystal at rev-vdW-DF2's lattice (a = 2.993 Å), and is 8.8 Å thick, with its lowest 57% of atoms held and Al outermost. In rev-vdW-DF2 it had the lowest surface energy of 8 endings of 5 low-index faces that aren't polar, each in its smallest cell, at chemical potentials midway between those of the film's equilibria with its two neighbouring solids. In rev-vdW-DF2's tests of this slab with Cl, CO and an adatom, a finer k-mesh than the energies' moved an energy of adsorption by up to 0.02 eV (0.9%), a wider cell (where the site was the same) by 0.02 eV (0.9%), and more held layers by 0.02 eV (1.2%), where the percentages are of those energies' mean size.", "method": "Plane-wave PAW DFT in our DFT code. rev-vdW-DF2 made the structures and vibrations, from starts that learned potentials proposed, and r²SCAN+rVV10, optB88-vdW and RPBE are single points on those structures. optB88-vdW is close kin to rev-vdW-DF2, so their agreement shows little. RPBE has no dispersion, so it binds large fragments too weakly, to the slab and to each other. A star marks what is adsorbed. Energies are electronic, with no zero-point energy unless they say so. PET-MAD ran with D3 dispersion. The slab is Al72Ru54, with its lowest 72 atoms held, in a cell of 1.61 nm² by 30 Å, with a dipole correction. Its k-mesh is 2×2 shifted for structures and 3×3 for energies, which are extrapolated from a Gaussian smearing of 0.2 eV. Each energy had a search for lower electronic states. rev-vdW-DF2's also tested for a magnet, and the other methods have spin only where it found one. In a bond or a structure the slab's atoms are marked (s) and the layer's (l), and z is from the slab's highest atom under the layer alone. Atoms count as bonded within 1.22 times the sum of their covalent radii plus 0.1 Å, and hollows of different stacking aren't told apart. Wavenumbers are with the slab held still, so by the reduced mass the stretch of a bond to one of its atoms is too low, by up to about half where that atom is much the lighter. The layer is held still too, so the stretch of a heavy atom's bond to one of its light atoms can be several times too low. The layer's copies are spectators, and whatever the equation names is added to them. Every structure has that same count, which stay whole on the slab but are arranged anew, and its energy is taken against the layer alone, as its own search arranged it, which needn't be the lowest way. What is added can squeeze the spectators into the rest of a small cell, which can cost more than on a wide face at this coverage. Only a metal atom that is added, bare or in a complex, may bond to spectators, and not if one of its ligands is their like. Any other bond to one counts as another species, and so as another step. Whether such a layer would form, or last at a process's temperature, isn't tested here.", "the_layer_alone_in_rev-vdW-DF2": {"copies_by_their_bonds": {"C to 1 Al": 8}}, "known_errors": ["Against 9 binding energies of H, O and small molecules on Ru, Rh and Ir, derived from measurements, the mean absolute error was 0.33 eV (29% of the mean size) in rev-vdW-DF2, 0.49 (43%) in r²SCAN+rVV10, 0.33 (29%) in optB88-vdW and 0.29 (25%) in RPBE. In rev-vdW-DF2, all of them were too strong. RPBE's error is mostly that of NH₃ and two alkanes, which it binds too weakly or not at all. In rev-vdW-DF2, 7 differences between them of over 0.2 eV (0.61 on average) were 25% off, and 100% had the right sign. So rev-vdW-DF2 missed our pass mark (0.2 eV and 25%, with differences under 50% off and 85% right in sign). Trends between faces are barely tested. No measured case had a halogen, a precursor or a large ligand, or was on Mo or a compound.", "In all 26 whole reactions that were checked against tabulated enthalpies (of metal halides, carbonyls and RuO₄), all four methods put the way from the gaseous precursor to the film too far uphill, by a mean 1.6 to 1.9 eV a molecule (47% to 57% of the mean size). Their spread doesn't show this error, and how it's shared among the steps is unknown.", "That check is of clean faces. Among spectators only two values were checked, water's binding among O on Ru and CO's barrier to burning among O on Rh (with 0.44 of a layer, against the measured 0.5), and the mean absolute error was 0.18 eV (20% of the mean size) in rev-vdW-DF2, 0.33 (37%) in r²SCAN+rVV10, 0.18 (21%) in optB88-vdW and 0.27 (30%) in RPBE. These are too few for a pass.", "A lower arrangement may exist. A fragment that is no step's reactant has seldom had such a start.", "Of 161 random states and tops on covered faces, a search twice as long from another seed found one lower by over 0.1 eV for 29 (18%), by 1.12 eV at most, and only a higher one for 25. It found one for 1 of the 2 that had none.", "In 14 random cases with no spin in the narrower cells, VASP's r²SCAN+rVV10 gave the saddles' heights over their two ends within 0.008 eV of this program's on average (1.0% of their mean size), and 0.04 eV at worst."], "search": "The learned potential PET-MAD relaxed 56 starts, and then 32 changes to the lowest. The starts brought the free molecule down onto the layer or into a hole in it, or took its poses from the clean face, so a lower form may lie behind a barrier. Some were set aside, as it broke up (2 starts). Another learned potential relaxed the lowest again. DFT relaxed 5 of the proposed structures.", "reaction": "Ru(CO)5(g) → Ru(CO)5*", "its_energy_eV": {"covered": {"rev-vdW-DF2": -0.69, "r²SCAN+rVV10": -1.0, "optB88-vdW": -0.75, "RPBE": 2.28, "range": "3.28 eV, 278% of their mean size (0.31 eV without RPBE)", "signs": "differ, but only by RPBE's"}, "clean": {"rev-vdW-DF2": -2.18, "r²SCAN+rVV10": -2.3, "optB88-vdW": -2.15, "RPBE": -0.41}}, "rise_from_the_clean_face_eV": {"rev-vdW-DF2": 1.48, "r²SCAN+rVV10": 1.31, "optB88-vdW": 1.4, "RPBE": 2.68, "range": "1.37 eV, 80% of their mean size (0.17 eV without RPBE)", "signs": "agree"}, "entrance": {"about": "A rough estimate of what it costs to get through the layer. PET-MAD pressed the molecule through the layer onto the slab and lifted it off in several ways, and DFT relaxed only the highest point of the lowest one or two, with the height of its centre held and springs that keep its bonds from stretching far, which can raise it. A point whose layer then moved by over 0.8 Å is passed over, so the easiest way in may be lower. It lay 1.9 Å from the slab. That is no saddle, it includes any rearranging of the layer, and the factor has no entropy. The layer moved by up to 0.4 Å in that relaxation, so a point further in may lie higher.", "above_the_free_molecule_eV": {"r²SCAN+rVV10": 0.77, "optB88-vdW": 0.69, "RPBE": 3.26, "signs": "agree"}, "°C": [200, 300, 400], "log10_Boltzmann_factor": {"rev-vdW-DF2": [-9.3, -7.7, -6.5], "r²SCAN+rVV10": [-8.2, -6.8, -5.8], "optB88-vdW": [-7.4, -6.1, -5.2], "RPBE": [-34.7, -28.7, -24.4], "range": [27.3, 22.6, 19.2], "range_without_RPBE": [1.9, 1.6, 1.3]}}, "in_rev-vdW-DF2": {"bonded": "Ru to 2 Al; C to 2 Al and 1 Ru; O to 1 Al; C to 4 Al and 1 Ru; O to 2 Al", "bonded_on_the_clean_face": "Ru to 2 Al; C to 4 Al and 1 Ru (×2); O to 2 Al (×2)", "bonds_to_the_slab_Å": {"Ru1–Al(s)": [2.79, 2.83], "C6–Ru(s)": [2.08], "C6–Al(s)": [2.24, 2.34], "O7–Al(s)": [1.82], "C8–Ru(s)": [2.1], "C8–Al(s)": [2.18, 2.19, 2.4, 2.4], "O9–Al(s)": [1.95, 1.97]}, "own_bonds_Å": {"Ru1–C2": 1.98, "C2–O3": 1.15, "Ru1–C4": 1.91, "C4–O5": 1.16, "Ru1–C6": 2.13, "C6–O7": 1.34, "Ru1–C8": 2.07, "C8–O9": 1.44, "Ru1–C10": 1.94, "C10–O11": 1.15}, "bader_charge_e": -3.39, "bader_charges_e": {"Ru1": 0.62, "C2": 0.99, "O3": -1.11, "C4": 0.92, "O5": -1.11, "C6": -0.18, "O7": -1.28, "C8": -0.79, "O9": -1.33, "C10": 0.98, "O11": -1.1}, "work_function_eV": {"the_layer_alone": 4.15, "with_it": 4.58}, "to_the_nearest_spectators_Å": ["O5–H(l) 2.43", "O7–H(l) 2.48", "O9–H(l) 2.48"], "structure_Å": "Ru1 0.00 0.00 2.19; C2 -1.19 1.05 3.37; O3 -1.84 1.62 4.12; C4 1.44 0.60 3.30; O5 2.18 1.00 4.09; C6 0.88 -1.31 0.76; O7 1.17 -2.49 1.32; C8 -0.89 0.92 0.56; O9 -1.85 1.91 1.00; C10 -0.16 -1.49 3.43; O11 -0.23 -2.33 4.21; Al(s) -1.17 -1.14 -0.13; Al(s) 1.19 1.12 -0.07; Ru(s) 1.12 -1.11 -1.29; Al(s) 1.18 -3.39 -0.25; Ru(s) -0.92 0.96 -1.54; Al(s) -1.09 3.16 -0.29; Al(s) -3.12 1.14 -0.29; H(l) 3.01 2.68 2.55; H(l) -0.60 -4.08 2.01; H(l) -3.69 0.73 2.17"}, "run_times": ["a search for a fragment's layers with the learned potential PET-MAD (252 atoms): 12,454 s on 16 vCPUs (Intel Xeon).", "anneals by molecular dynamics, and relaxations with a learned potential, and not DFT (182 atoms): 106 s on one shared H100.", "relaxations with a learned potential, and not DFT, 2 runs (182 to 193 atoms): 1 s each on one shared H100.", "rev-vdW-DF2 relaxation of a slab in our DFT code, 9 runs (182 to 193 atoms): 193 to 801 s each on 16 vCPUs (AMD EPYC, Intel Xeon).", "rev-vdW-DF2 single point on a slab in our DFT code, with a search for lower electronic states, 5 runs (182 to 193 atoms): 68 to 481 s each on 16 vCPUs (AMD EPYC, Intel Xeon).", "a search for a fragment's poses with the learned potential PET-MAD (137 atoms): 2,208 s on 16 vCPUs (AMD EPYC).", "a search for a fragment's poses among spectators with the learned potential PET-MAD (193 atoms): 2,720 s on 16 vCPUs (AMD EPYC).", "r²SCAN+rVV10 single point on a slab in our DFT code, with a search for lower electronic states, 4 runs (182 to 193 atoms): 281 to 599 s each on 16 vCPUs (AMD EPYC, Intel Xeon).", "optB88-vdW single point on a slab in our DFT code, with a search for lower electronic states, 4 runs (182 to 193 atoms): 93 to 229 s each on 16 vCPUs (AMD EPYC, Intel Xeon).", "RPBE single point on a slab in our DFT code, with a search for lower electronic states, 4 runs (182 to 193 atoms): 66 to 190 s each on 16 vCPUs (AMD EPYC, Intel Xeon).", "rev-vdW-DF2 force constants of an adsorbate by finite differences in our DFT code, 2 runs (193 atoms): 1,017 to 3,606 s each on 16 vCPUs (AMD EPYC, Intel Xeon).", "rev-vdW-DF2 relaxation with a molecule's height held in our DFT code, with the learned potential PET-MAD choosing the steps, 2 runs (193 atoms): 360 to 461 s each on 16 vCPUs (AMD EPYC).", "a run of our DFT code that needed more memory (193 atoms): 961 s on 16 vCPUs (Intel Xeon).", "rev-vdW-DF2 single point on a slab in our DFT code, with a search for lower electronic states (193 atoms): 285 s on 32 vCPUs (AMD EPYC)."]}